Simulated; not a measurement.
{"formula": "Tl2CuAsO4", "space_group": "P2_1", "property": "Pockels effect", "method": {"name": "r²SCAN perturbation theory for χ⁽²⁾, the Raman tensors, the Born charges and the vibrations at Γ, in a clamped cell at 0 K and at low optical frequency", "program": "The DFT code, with our own scripts for combining those by Veithen, Gonze and Ghosez's formula", "known_error": "The error of these figures isn't known, since our tests against measurement counted no such run."}, "notes": ["Copper's filled 3d levels lie too high in r²SCAN, which often makes the gap far too narrow, so the electrons' response may be several times too large.", "The values leave out spin–orbit coupling.", "The remaining notes are on the crystal's structure and ground state.", "r²SCAN binds monovalent Cu in oxides too weakly against divalent Cu and the metal, by about 0.1 eV for each Cu atom in our test against measurement. So it makes Cu₂O unstable against CuO and Cu, though the real one is stable.", "r²SCAN puts Cu's and Ag's filled d levels too high, so such a compound's gap is typically 0.8 to 1.5 eV too narrow, and can close.", "With spin–orbit coupling a gap in r²SCAN is usually too narrow, so it needn't be nearer the real one than the gap without."], "caution": "Some of these results are doubtful; see the notes after them.", "structure": {"cell": {"a": 6.283, "b": 5.243, "c": 8.672, "beta": 98.08}, "sites": [["Tl", "2a", 0.1749, -0.0332, 0.1708], ["Tl", "2a", 0.2778, 0.5, 0.5023], ["Cu", "2a", 0.4001, 0.3792, 0.9934], ["As", "2a", 0.2153, 1.003, 0.7658], ["O", "2a", 0.0415, 0.8876, 0.8799], ["O", "2a", 0.1301, 0.959, 0.5751], ["O", "2a", 0.2384, 0.3286, 0.7997], ["O", "2a", 0.5323, 0.3781, 0.1952]], "relaxed_in": "r²SCAN", "starting_structure": "a calculated one from the Materials Project"}, "values": {"largest_r_pm_per_V": null, "largest_n3r_pm_per_V": null, "largest_n3r_over_the_permittivity_along_the_field_pm_per_V": null}, "ground_state": {"method": "r²SCAN", "program": "dft", "energy_above_hull_meV_per_atom": 29, "magnetic_order": "none"}, "notes_on_the_results": {"notes": ["This run failed a check, so its figures are only in these notes, as calculated, and aren't given as values. The polar vibrations' springs are so weak, above all that of the one at 54 cm⁻¹, that an error of 0.06 eV/Å² in the force constants could change the result by more than a quarter. That vibration's kinetic energy is 58% Tl, 20% O and 12% Cu.", "The electrons' response keeps r²SCAN's own gap, which is about 2.0 eV on its k-mesh, though a mesh can miss the band edges. The cell is clamped, as above its acoustic resonances, so the part that a piezoelectric strain adds is left out.", "r in pm/V, with its electrons' and its ions' parts in brackets, and x along a, y along b and z normal to both: r₅₂ = −3.06 (+0.11, −3.16), r₃₂ = −2.85 (−0.31, −2.53), r₂₂ = −2.81 (−1.56, −1.25), r₁₂ = +1.77 (+0.38, +1.39), r₆₁ = +0.94 (+0.37, +0.57), r₄₃ = −0.64 (−0.30, −0.34), and the other independent entries are smaller.", "The largest coefficient for any polarisation of the light and direction of the field is 4.37 pm/V, for light polarised at θ = 26° from z and φ = 0° from x, and a field along b. The clamped permittivity along that field is 21.0.", "Of that coefficient, taken as positive, the electrons give +0.09 pm/V and the ions +4.28. The ions' largest parts come from the vibrations at 54 cm⁻¹ (+3.12 pm/V, with its kinetic energy 58% on Tl, 20% on O and 12% on Cu), 34 cm⁻¹ (+1.80 pm/V, with 83% on Tl) and 30 cm⁻¹ (+1.74 pm/V, with 83% on Tl). An assumed error of 0.06 eV/Å² in the force constants could change the largest r by about 1.11 pm/V.", "The electrons' refractive index n at low frequency is 2.145 for light polarised at θ = 29° from z and φ = 0° from x; 2.198 at θ = 61° from z and φ = 180° from x; 2.211 along b (x lies along a, and z is normal to a and b). A field E changes the refractive index n by −n³rE/2.", "The product n³r reaches 43.1 pm/V, for about the same light and field as r.", "The ratio of n³r to the clamped permittivity along the field reaches 2.05 pm/V, for about the same light and field as r.", "The remaining notes are on the crystal's structure and ground state.", "The crystal's relaxation moved far from the starting structure.", "Another structure of this formula, one from the Materials Project in space group P2_1/c, lies 11 meV per atom below the crystal."]}, "run_times": {"this_property": ["r²SCAN DFPT Raman tensors and χ⁽²⁾ with their ground state (16 atoms, 60 k-points, further k-points of its own for the field's response): 4.5 min on 16 vCPUs (Intel Xeon).", "r²SCAN DFPT Γ-point phonons, permittivity and Born charges with their ground state (16 atoms, 60 k-points, further k-points of its own for the field's response): 43 s on 16 vCPUs (AMD EPYC).", "r²SCAN DFPT Γ-point phonons with their ground state (16 atoms, 210 k-points): 5.2 min on 16 vCPUs (Intel Xeon).", "Together these used 2.8 vCPU-hours."]}}